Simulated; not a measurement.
{"formula": "CuCrSbO6", "space_group": "P4_2nm", "property": "band gap", "method": {"name": "HSE06, without phonons or spin–orbit coupling, but for the values that name the coupling", "program": "dft", "known_error": "In our tests on 44 magnetic insulators of 3d metals, HSE06 missed the measured gap, mostly an edge of absorption, by 0.7 eV on average, and was usually too wide."}, "notes": ["The least direct gap is taken within one spin.", "HSE06's band edges were sought on its k-mesh, at points where the ground state's bands lie at or near their edges, and where its own levels pointed to a narrower gap. So a place that symmetry doesn't fix is usually taken from those bands, and is only rough.", "HSE06 can hold up moments and open a false gap in a compound that is really a metal, as many with one d electron or a mixed valence are.", "That is with the moments along c, and is only an estimate, since a magnet's band edges may be other states in the two methods.", "Coordinates of k are in the reciprocal axes of the conventional cell.", "The remaining notes are on the crystal's structure and ground state.", "r²SCAN binds monovalent Cu in oxides too weakly against divalent Cu and the metal, by about 0.1 eV for each Cu atom in our test against measurement. So it makes Cu₂O unstable against CuO and Cu, though the real one is stable.", "r²SCAN+U can choose the wrong magnetic order, or give one to a crystal that really has none."], "structure": {"cell": {"a": 4.512, "c": 9.05}, "sites": [["Cu", "2a", 0, 0, 0], ["Cr", "2a", 0, 0, 0.3329], ["Sb", "2a", 0, 0, 0.6655], ["O", "4c", 0.1919, 0.1919, 0.1708], ["O", "4c", 0.1937, 0.1937, 0.495], ["O", "4c", 0.2042, 0.2042, 0.8319]], "relaxed_in": "r²SCAN+U (U = 1 eV on Cr)", "starting_structure": "a calculated one from the Alexandria database"}, "values": {"band_gap_eV": 1.55, "gap_type": "indirect", "valence_top_at": "Γ", "conduction_bottom_at": "near k = (0.2, 0.2, 0)", "least_direct_gap_eV": 1.65, "least_direct_gap_at": "Γ", "band_gap_with_spin_orbit_eV": 1.55, "sizes_of_the_largest_moments_within_atomic_spheres_μB": {"Cr": 1.69, "Cu": 1.14, "O": 0.19}}, "ground_state": {"method": "r²SCAN+U", "program": "dft", "energy_above_hull_meV_per_atom": 55, "band_gap_eV": 0.27, "band_gap_with_spin_orbit_eV": 0.27, "magnetic_order": "ferrimagnetic"}, "notes_on_the_results": {"notes": ["Both edges belong to the spin of the negative moments.", "Spin–orbit coupling doesn't change the gap in r²SCAN+U on this structure, and so is taken not to change HSE06's.", "The coupling changes the ground state's gap by at most a third, and on average narrows its direct gaps by under a third of the least one, so the bands are taken not to be inverted by it."]}, "run_times": {"this_property": ["HSE06 single point with band energies, 2 runs (18 atoms, 75 k-points, spin-polarised): 66 s (bands at 7 k-points) and 74 s (bands at 5 k-points) on 16 vCPUs (AMD EPYC)."]}}